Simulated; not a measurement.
{"formula": "LaPd3Sb2", "space_group": "C2/m", "property": "relaxed structure and formation energy", "method": {"name": "r²SCAN", "program": "dft", "known_error": "On compounds other than oxides and halides in our tests, it missed measured formation enthalpies by 0.06 eV per atom and volumes by 1.6% on average. Its competing phases and elements may have used any of our builds. Put on one zero, their energies agreed within 0.13 meV per atom in nine of ten, but about one magnetic run in fifty ended in another state."}, "notes": ["A learned potential took the relaxation's first steps, and DFT finished it. No distortion of lower symmetry was looked for, except any that an order of spins or orbitals brings, so the crystal may be unstable against one.", "The values with spin–orbit coupling rest on a further run, with no atom moved. All the others leave it out.", "The hull is built from a list of measured and predicted phases of these elements, in the same method. Most of those were relaxed by a learned potential and then loosely by DFT, which in a few left the potential's cell as it was.", "In our tests the cohesive energies of 22 transition metals missed by 0.4 eV per atom on average, and a compound carries its elements' errors in proportion.", "The states at the Fermi level are averaged over about 0.1 eV.", "A label such as La1 counts that element's sites, in the structure's order.", "The formation energy is relative to double hcp La, fcc Pd (ferromagnetic in r²SCAN, unlike the real metal; the moments lower that metal by about 10 meV per Pd atom) and rhombohedral Sb.", "Our list of phases has no other structure of this formula, so none was compared."], "structure": {"cell": {"a": 17.516, "b": 4.376, "c": 10.426, "beta": 106.4}, "sites": [["La", "2a", 0, 0, 0], ["La", "4i", 0.1586, 0, 0.7067], ["Pd", "2d", 0, 0.5, 0.5], ["Pd", "4i", 0.0472, 0, 0.3439], ["Pd", "4i", 0.2154, 0, 0.3839], ["Pd", "4i", 0.3319, 0, 0.0409], ["Pd", "4i", 0.3753, 0, 0.8035], ["Sb", "4i", 0.1991, 0, 0.1187], ["Sb", "4i", 0.3585, 0, 0.5449], ["Sb", "4i", 0.4697, 0, 0.2246]], "relaxed_in": "r²SCAN", "before_relaxation": {"source": "a calculated one from the Alexandria database", "space_group": "C2/m", "cell": {"a": 17.593, "b": 4.393, "c": 10.501, "beta": 106.77}, "sites": [["La", "2a", 0, 0, 0], ["La", "4i", 0.158, 0, 0.703], ["Pd", "2d", 0, 0.5, 0.5], ["Pd", "4i", 0.0453, 0, 0.3422], ["Pd", "4i", 0.2152, 0, 0.3847], ["Pd", "4i", 0.3287, 0, 0.0385], ["Pd", "4i", 0.378, 0, 0.806], ["Sb", "4i", 0.1989, 0, 0.1213], ["Sb", "4i", 0.359, 0, 0.546], ["Sb", "4i", 0.4672, 0, 0.2222]]}}, "values": {"formation_energy_eV_per_atom": -0.882, "energy_above_hull_meV_per_atom": 0, "cohesive_energy_eV_per_atom": 4.44, "band_gap_eV": 0.0, "states_at_fermi_level_per_eV_per_atom": 0.39, "unenhanced_sommerfeld_coefficient_mJ_per_K2_per_mol_of_atoms": 0.91, "density_g_per_cm3": 9.12, "volume_Å3_per_atom": 21.3, "magnetic_order": "none", "formation_energy_with_spin_orbit_eV_per_atom": -0.876, "band_gap_with_spin_orbit_eV": 0.0, "states_at_fermi_level_with_spin_orbit_per_eV_per_atom": 0.39, "dimensions_of_bonding": 3, "is_polar": false, "nearest_neighbours_Å": {"Pd–Sb": 2.59, "La–Pd": 3.35, "La–Sb": 3.35}, "neighbours": {"La1": "10 Pd (4 at 3.35, 2 at 3.44 and 4 at 3.79 Å) and 6 Sb at 3.35 Å", "La2": "6 Sb (4 at 3.36 and 2 at 3.43 Å) and 10 Pd at 3.39 to 3.77 Å", "Pd1": "4 Sb (2 at 2.65 and 2 at 2.77 Å), 4 Pd at 2.98 Å and 4 La at 3.71 Å", "Pd2 and Pd5": "4 Sb at 2.63 to 2.81 Å, 5 Pd at 2.79 to 3.19 Å and 3 La at 3.35 to 3.73 Å", "Pd3": "4 Sb (1 at 2.59, 1 at 2.70 and 2 at 2.75 Å), 5 Pd (1 at 2.86, 2 at 3.06 and 2 at 3.23 Å) and 3 La (2 at 3.42 and 1 at 3.77 Å)", "Pd4": "4 Sb (1 at 2.62, 1 at 2.67 and 2 at 2.71 Å), 1 Pd at 2.79 Å and 4 La (2 at 3.39 and 2 at 3.79 Å) [2 more Pd at 3.52 Å]", "Sb1": "6 Pd at 2.67 to 2.78 Å and 3 La (1 at 3.35 and 2 at 3.43 Å)", "Sb2": "7 Pd at 2.59 to 2.79 Å, 1 Sb at 3.28 Å and 2 La at 3.36 Å", "Sb3": "5 Pd at 2.62 to 2.81 Å, 1 Sb at 3.28 Å and 4 La (2 at 3.35 and 2 at 3.36 Å)"}, "lowest_mixture_of_other_formulas": [{"formula": "La3Pd6Sb5", "space_group": "Pmmn", "share_of_atoms": 0.748, "formation_energy_eV_per_atom": -0.994, "structure_is_by_analogy": true}, {"formula": "Pd8Sb3", "space_group": "R-3c", "share_of_atoms": 0.207, "formation_energy_eV_per_atom": -0.45, "structure_is_from": "the Materials Project"}, {"formula": "La2Pd9Sb3", "space_group": "Cmcm", "share_of_atoms": 0.044, "formation_energy_eV_per_atom": -0.771, "structure_is_by_analogy": true}], "energy_above_that_mixture_meV_per_atom": -11}, "notes_on_the_results": {"notes": ["The relaxed crystal is itself among the listed phases, one from Alexandria.", "No lower state came from starting with parallel spins."]}, "run_times": {"relaxation_and_ground_state": ["The learned potential PET-MAD, first guess at the structure, which DFT may not use (18 atoms): 15 s on 4 vCPUs (Intel Xeon).", "r²SCAN single point (18 atoms, 25 k-points, spin-polarised): 37 s on 4 vCPUs (Intel Xeon).", "r²SCAN single point, 4 runs (18 atoms): from 10 s (96 k-points, spin-polarised, light settings) to 51 s (288 k-points) on 16 vCPUs, summing to 1.7 min.", "r²SCAN relaxation (18 atoms, 120 k-points, 5 steps): 32 s on 16 vCPUs (Intel Xeon).", "r²SCAN single point with band energies (18 atoms, 120 k-points, bands at 168 k-points): 54 s on 16 vCPUs (Intel Xeon).", "r²SCAN single point with density of states (18 atoms, 60 k-points, 480-point k-mesh for the density of states): 25 s on 16 vCPUs (AMD EPYC).", "r²SCAN+SOC single point with density of states (18 atoms, 60 k-points, 480-point k-mesh for the density of states): 2.2 min on 16 vCPUs (Intel Xeon).", "Together these used 95 vCPU-minutes."]}}